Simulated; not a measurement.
{"property": "binding energies and charge levels of a defect pair", "host": "β-Si₃N₄", "formula": "Si3N4", "space_group": "P6_3/m", "defect": "O on a site of N next to a vacancy of N", "symbol": "O_N–v_N", "method": "The defects' values and the gaps are calculated by DFT, and not measured. The main ones are the hybrid HSE06's, with PBE0's and r²SCAN's beside them where those were obtained. The program is the DFT code, a plane-wave PAW code, at 420 eV, with one mean-value k-point in each supercell. In every functional the cell is held at r²SCAN's lattice, and the host's sites and the distances between them are r²SCAN's. At each charge r²SCAN relaxed many starts in the small cell (sites, bonds made or broken, spins and random moves), and the best of those in the main cell. HSE06 then relaxed the best few at the charges that might be stable, with further starts where a carrier might settle on one atom. PBE0, whose gap is wider, relaxed HSE06's lowest states again. Charged cells have Kumagai and Oba's correction (Phys. Rev. B 89, 195205), by our own code, with the static permittivity. Band edges are the perfect crystal's in the same functional, a hybrid's from a coarse mesh plus r²SCAN's change to a fine one, and they aren't shifted to the measured gap. As a check of the size, r²SCAN's lowest structures were relaxed again in the large cell. There is no spin–orbit coupling, dispersion term or vibrational energy. Each run's spin is collinear and fixed. Open shells with no net spin were tried only on dangling bonds in a covalent crystal, or where some moments had turned over by themselves. Holes on separate anions were mostly tried only with parallel spins, so their net spin is undecided.", "known_error": "Against 60 measured levels of pairs, most of them in Si and none a deep one in an oxide, this method's HSE06 missed by 0.09 eV on average and by at most 0.42, so close levels or spins may be in the wrong order, and 14 of the 60 came out metastable or at or beyond a band's edge. Against 18 measured binding energies HSE06 missed by 0.21 eV on average and by at most 0.74, nearly always binding too strongly. Other functionals' values weren't checked against measurements. Levels in wide-gap oxides and nitrides are probably less sure, since they move with the share of exact exchange. The large cell moved about 95% of r²SCAN's levels and bindings by 0.09 eV or less, though it tends to move a layered host's further. Searching 61 defects again, with three times the random moves, found a lower state in HSE06 for 5 of them, by 0.2 to 0.5 eV, and at 7 of 183 stable charges.", "definitions": "The two parts are nearest neighbours of their kinds of site, and an interstitial lies beside its partner or on an atom beside it. A binding energy is the separate parts' energy less the pair's, so it's positive where they attract. At a fixed charge the parts share it in the cheapest way that their counted states allow, which may leave a hole (h⁺) or an electron (e⁻) to the crystal. At a given Fermi level each has its own stable charge, and electrons come and go at that level. A neutral defect is the lowest of its neutral state and its charged ones with their carriers given to the crystal, at the band's edge or self-trapped. Each charge has the lowest sites, shape and spin that were found for it, so a level may join states on unlike sites. Levels are thermodynamic. Stable charges, structures and unlabelled values are HSE06's. A level at or just beyond an edge is of a localised state, and may lie inside the real gap, above all where HSE06's is too narrow. Another functional's values are for the same charges, from its own valence band, and may lie outside its own gap. They're left out where no such state was obtained in it, or its lowest isn't counted. A state isn't counted if a carrier has over 30% of its weight spread on the far half of the atoms, so shallow, hydrogen-like levels are missing, and such a donor or acceptor shows as charged across the gap. Nor is one in which the host breaks down at an extreme charge, by joining its anions with more holes than the parts bring or by further atoms leaving their sites, though most that have a milder charge's shape do count, as do most pairs with v_O at +2. Such states weren't searched in full. A state's energy is its cell's less the perfect cell's, with its electrons exchanged at the valence band's top and no reservoir for its atoms. Its nearest atoms are in Å from its middle. An atom's moment is the spin in its share of the cell, which can be a neighbour's dangling bond's. A small v is a vacancy.", "notes_with_values_in_HSE06_unless_they_name_another_method": ["Some of these results are doubtful; see the notes after them."], "band_gap_eV": {"HSE06": 5.78, "PBE0": 6.54, "r2SCAN": 4.99}, "binding_energies": {"at_fixed_charge": [{"reaction": "O_N(+1) + v_N(+1) → O_N–v_N(+2)", "binding_eV": {"HSE06": -0.31, "PBE0": -0.3, "r2SCAN": -0.43, "r2SCAN_in_the_large_cell": -0.4}}, {"reaction": "O_N(+1) + v_N(-1) → O_N–v_N(0)", "binding_eV": {"HSE06": 1.54, "PBE0": 1.55, "r2SCAN": 1.51, "r2SCAN_in_the_large_cell": 1.51}}, {"reaction": "O_N(0) + v_N(-1) → O_N–v_N(-1)", "binding_eV": {"HSE06": 1.53, "PBE0": 1.54, "r2SCAN": 1.55, "r2SCAN_in_the_large_cell": 1.53}}, {"reaction": "O_N(-1) + v_N(-1) → O_N–v_N(-2)", "binding_eV": {"HSE06": 1.08, "PBE0": 1.08, "r2SCAN": 1.13, "r2SCAN_in_the_large_cell": 1.11}}, {"reaction": "O_N(-1) + v_N(-2) → O_N–v_N(-3)", "binding_eV": {"HSE06": 1.0, "PBE0": 1.01, "r2SCAN": 1.03, "r2SCAN_in_the_large_cell": 0.98}}, {"reaction": "O_N(-3) + v_N(-1) → O_N–v_N(-4)", "binding_eV": {"HSE06": 1.01, "PBE0": 1.0, "r2SCAN": 1.08, "r2SCAN_in_the_large_cell": 1.02}}], "by_fermi_level_in_HSE06": [{"fermi_level": "the valence band's top", "reaction": "O_N(+1) + v_N(+3) + 2 e⁻ → O_N–v_N(+2)", "binding_eV": {"HSE06": -1.42}}, {"fermi_level": "mid-gap", "reaction": "O_N(+1) + v_N(0) + e⁻ → O_N–v_N(0)", "binding_eV": {"HSE06": 1.42}}, {"fermi_level": "the conduction band's bottom", "reaction": "O_N(-3) + v_N(-3) → O_N–v_N(-4) + 2 e⁻", "binding_eV": {"HSE06": -0.08}}], "between_neutral_defects_in_HSE06": {"binding_eV": {"HSE06": 2.68}, "with_their_carriers_in_the_crystal": []}}, "stable_charges_in_HSE06": [2, 0, -1, -2, -3, -4], "charge_transition_levels": [{"transition": "(+2/0)", "above_valence_band_eV": {"HSE06": 2.0, "PBE0": 2.38, "r2SCAN": 1.37, "r2SCAN_in_the_large_cell": 1.39}, "below_conduction_band_in_HSE06_eV": 3.77}, {"transition": "(0/-1)", "above_valence_band_eV": {"HSE06": 4.15, "PBE0": 4.54, "r2SCAN": 3.4, "r2SCAN_in_the_large_cell": 3.41}, "below_conduction_band_in_HSE06_eV": 1.62}, {"transition": "(-1/-2)", "above_valence_band_eV": {"HSE06": 4.21, "PBE0": 4.6, "r2SCAN": 3.63, "r2SCAN_in_the_large_cell": 3.63}, "below_conduction_band_in_HSE06_eV": 1.56}, {"transition": "(-2/-3)", "above_valence_band_eV": {"HSE06": 5.13, "PBE0": 5.51, "r2SCAN": 4.43, "r2SCAN_in_the_large_cell": 4.47}, "below_conduction_band_in_HSE06_eV": 0.65}, {"transition": "(-3/-4)", "above_valence_band_eV": {"HSE06": 5.31, "PBE0": 5.71, "r2SCAN": 4.68, "r2SCAN_in_the_large_cell": 4.71}, "below_conduction_band_in_HSE06_eV": 0.46}], "levels_of_metastable_charges_between": [{"transition": "(+2/+1)", "above_valence_band_eV": {"HSE06": 2.3, "r2SCAN": 1.56}, "below_conduction_band_in_HSE06_eV": 3.48}, {"transition": "(+1/0)", "above_valence_band_eV": {"HSE06": 1.7, "r2SCAN": 1.18}, "below_conduction_band_in_HSE06_eV": 4.07}], "levels_at_or_just_beyond_an_edge_in_HSE06": [{"transition": "(+4/+2)", "above_valence_band_eV": {"HSE06": -0.08, "PBE0": 0.3, "r2SCAN": -0.69, "r2SCAN_in_the_large_cell": -0.64}, "below_conduction_band_in_HSE06_eV": 5.85, "below_conduction_band_in_PBE0_eV": 6.23}], "parts_alone": {"O_N": {"stable_charges_in_HSE06": [1, -1, -3], "charge_transition_levels": [{"transition": "(+1/-1)", "above_valence_band_eV": {"HSE06": 3.95, "PBE0": 4.34, "r2SCAN": 3.32, "r2SCAN_in_the_large_cell": 3.32}, "below_conduction_band_in_HSE06_eV": 1.83}, {"transition": "(-1/-3)", "above_valence_band_eV": {"HSE06": 5.18, "PBE0": 5.57, "r2SCAN": 4.53, "r2SCAN_in_the_large_cell": 4.54}, "below_conduction_band_in_HSE06_eV": 0.59}], "levels_of_metastable_charges_between": [{"transition": "(+1/0)", "above_valence_band_eV": {"HSE06": 4.14, "PBE0": 4.53, "r2SCAN": 3.44, "r2SCAN_in_the_large_cell": 3.43}, "below_conduction_band_in_HSE06_eV": 1.63}, {"transition": "(0/-1)", "above_valence_band_eV": {"HSE06": 3.75, "PBE0": 4.14, "r2SCAN": 3.21, "r2SCAN_in_the_large_cell": 3.21}, "below_conduction_band_in_HSE06_eV": 2.02}, {"transition": "(-2/-3)", "above_valence_band_eV": {"HSE06": 4.42, "r2SCAN": 3.74}, "below_conduction_band_in_HSE06_eV": 1.36}]}, "v_N": {"stable_charges_in_HSE06": [3, 1, 0, -1, -2, -3], "charge_transition_levels": [{"transition": "(+3/+1)", "above_valence_band_eV": {"HSE06": 0.55, "PBE0": 0.94, "r2SCAN": -0.11, "r2SCAN_in_the_large_cell": -0.09}, "below_conduction_band_in_HSE06_eV": 5.22}, {"transition": "(+1/0)", "above_valence_band_eV": {"HSE06": 2.85, "PBE0": 3.23, "r2SCAN": 2.21, "r2SCAN_in_the_large_cell": 2.21}, "below_conduction_band_in_HSE06_eV": 2.93}, {"transition": "(0/-1)", "above_valence_band_eV": {"HSE06": 3.01, "PBE0": 3.39, "r2SCAN": 2.47, "r2SCAN_in_the_large_cell": 2.47}, "below_conduction_band_in_HSE06_eV": 2.77}, {"transition": "(-1/-2)", "above_valence_band_eV": {"HSE06": 5.05, "PBE0": 5.44, "r2SCAN": 4.34, "r2SCAN_in_the_large_cell": 4.34}, "below_conduction_band_in_HSE06_eV": 0.73}, {"transition": "(-2/-3)", "above_valence_band_eV": {"HSE06": 5.42, "PBE0": 5.81, "r2SCAN": 4.84, "r2SCAN_in_the_large_cell": 4.86}, "below_conduction_band_in_HSE06_eV": 0.36}], "levels_of_metastable_charges_between": [{"transition": "(+3/+2)", "above_valence_band_eV": {"HSE06": 1.06, "PBE0": 1.45, "r2SCAN": 0.28, "r2SCAN_in_the_large_cell": 0.32}, "below_conduction_band_in_HSE06_eV": 4.71}, {"transition": "(+2/+1)", "above_valence_band_eV": {"HSE06": 0.05, "PBE0": 0.43, "r2SCAN": -0.51, "r2SCAN_in_the_large_cell": -0.51}, "below_conduction_band_in_HSE06_eV": 5.73}]}}, "states": [{"method": "HSE06", "charge": 4, "stable_for_fermi_levels_eV": null, "net_spin_μB": 0, "structure": "One O lies on a 3-fold site of N, with 3 Si at 1.80 Å. A 3-fold site of N is empty, 2.80 Å from the O.", "energy_eV": {"HSE06": 202.532}, "of_which_Kumagai_Oba_correction_eV": 3.091}, {"method": "HSE06", "charge": 3, "stable_for_fermi_levels_eV": null, "net_spin_μB": 1, "structure": "One O lies on a 3-fold site of N, with 3 Si at 1.80 Å. A 3-fold site of N is empty, 2.84 Å from the O. Its largest moments, in μB, are 0.22 on Si, 0.21 on Si and 0.18 on Si.", "energy_eV": {"HSE06": 203.122}, "of_which_Kumagai_Oba_correction_eV": 1.722}, {"method": "HSE06", "charge": 2, "stable_for_fermi_levels_eV": [0.0, 2.0], "net_spin_μB": 0, "structure": "One O lies on a 3-fold site of N, with 3 Si at 1.78 to 1.83 Å. A 3-fold site of N is empty, 2.86 Å from the O. Of the host's other atoms, these have drawn together: Si–Si from 3.00 to 2.51 Å and N–Si from 3.11 to 1.93 Å.", "energy_eV": {"HSE06": 202.373}, "of_which_Kumagai_Oba_correction_eV": 0.703, "nearest_atoms": ["O -0.71 1.01 -0.72", "Si 0.74 -0.09 -0.56", "Si 0.69 -0.02 2.06", "Si -2.34 0.29 -0.73", "Si -0.48 2.77 -0.73", "Si 0.93 -3.63 0.72"], "next_state_found": {"method": "HSE06", "higher_by_eV": {"HSE06": 0.27}, "net_spin_μB": 0, "structure": "One O lies on a 3-fold site of N, with 3 Si at 1.79 to 1.80 Å. A 3-fold site of N is empty, 2.87 Å from the O."}}, {"method": "HSE06", "charge": 1, "stable_for_fermi_levels_eV": null, "net_spin_μB": 1, "structure": "One O lies on a 3-fold site of N, with 2 Si at 1.68 Å. A 3-fold site of N is empty, 2.93 Å from the O. Of the host's other atoms, these have drawn together: Si–Si from 3.00 to 2.51 Å. Its largest moments, in μB, are 0.23 on Si, 0.22 on Si and 0.17 on Si.", "energy_eV": {"HSE06": 204.672}, "of_which_Kumagai_Oba_correction_eV": 0.156}, {"method": "HSE06", "charge": 0, "stable_for_fermi_levels_eV": [2.0, 4.15], "net_spin_μB": 0, "structure": "One O lies on a 3-fold site of N, with 2 Si at 1.65 Å. A 3-fold site of N is empty, 3.00 Å from the O. Of the host's other atoms, these have drawn together: Si–Si from 3.00 to 2.32 Å and Si–Si from 3.00 to 2.49 Å.", "energy_eV": {"HSE06": 206.376}, "of_which_Kumagai_Oba_correction_eV": 0, "nearest_atoms": ["O 0.79 -1.28 0.00", "Si -1.23 0.30 0.00", "Si 0.79 1.75 -0.01", "Si 1.48 -1.64 1.46", "Si 1.48 -1.64 -1.46", "Si -2.40 2.31 0.00"], "next_state_found": {"method": "HSE06", "higher_by_eV": {"HSE06": 0.18}, "net_spin_μB": 0, "structure": "One O lies on a 3-fold site of N, with 2 Si at 1.64 to 1.66 Å. A 3-fold site of N is empty, 3.15 Å from the O. Of the host's other atoms, these have drawn together: Si–Si from 2.91 to 2.31 Å and Si–Si from 3.05 to 2.51 Å."}}, {"method": "HSE06", "charge": -1, "stable_for_fermi_levels_eV": [4.15, 4.21], "net_spin_μB": 1, "structure": "One O lies on a 3-fold site of N, with 2 Si at 1.64 to 1.65 Å. A 3-fold site of N is empty, 2.95 Å from the O. Of the host's other atoms, these have drawn together: Si–Si from 3.05 to 2.33 Å and Si–Si from 3.05 to 2.33 Å. Its largest moments, in μB, are 0.59 on Si.", "energy_eV": {"HSE06": 210.526}, "of_which_Kumagai_Oba_correction_eV": 0.258, "nearest_atoms": ["O -0.67 1.32 0.00", "Si -0.37 -1.43 0.00", "Si 0.89 1.84 0.00", "Si -2.08 2.17 0.00", "Si 1.37 -1.74 1.53", "Si 1.36 -1.74 -1.53"], "next_state_found": {"method": "HSE06", "higher_by_eV": {"HSE06": 0.09}, "net_spin_μB": 1, "structure": "One O lies 0.39 Å from a 3-fold site of N, with 2 Si at 1.64 to 1.65 Å. A 3-fold site of N is empty, 3.16 Å from the O. Of the host's other atoms, these have drawn together: Si–Si from 3.05 to 2.32 Å and Si–Si from 3.05 to 2.45 Å. Its largest moments, in μB, are 0.42 on Si and 0.17 on Si."}}, {"method": "HSE06", "charge": -2, "stable_for_fermi_levels_eV": [4.21, 5.13], "net_spin_μB": 0, "structure": "One O lies 0.40 Å from a 3-fold site of N, with 2 Si at 1.59 to 1.63 Å. Of the host's other atoms, these have drawn together: Si–Si from 3.05 to 2.30 Å and Si–Si from 3.05 to 2.30 Å.", "energy_eV": {"HSE06": 214.737}, "of_which_Kumagai_Oba_correction_eV": 0.895, "nearest_atoms": ["O 0.00 0.00 0.00", "Si -1.35 0.83 0.00", "Si 1.63 -0.05 0.01", "Si 0.72 -2.42 0.01"], "next_state_found": {"method": "HSE06", "higher_by_eV": {"HSE06": 0.52}, "net_spin_μB": 0, "structure": "One O lies 0.52 Å from a 3-fold site of N, with 2 Si at 1.63 Å. A 3-fold site of N is empty, 3.30 Å from the O. Of the host's other atoms, these have drawn together: Si–Si from 3.05 to 2.44 Å and Si–Si from 3.05 to 2.29 Å."}}, {"method": "HSE06", "charge": -3, "stable_for_fermi_levels_eV": [5.13, 5.31], "net_spin_μB": 1, "structure": "One Si lies between the sites, with 1 O at 1.61 Å, 2 N at 1.79 Å and 1 Si at 2.31 Å. One O lies 0.39 Å from a 3-fold site of N, with 2 Si at 1.58 to 1.61 Å. A 4-fold site of Si is empty, 1.00 Å from the Si and 1.70 Å from the O. Those two atoms are 1.61 Å apart. Of the host's other atoms, these have drawn together: Si–Si from 3.05 to 2.29 Å and Si–Si from 3.05 to 2.29 Å. Its largest moments, in μB, are 0.31 on Si.", "energy_eV": {"HSE06": 219.863}, "of_which_Kumagai_Oba_correction_eV": 1.943, "nearest_atoms": ["Si 0.42 -0.56 0.00", "O -1.04 0.13 -0.01", "Si -2.42 0.90 0.00", "N 1.41 -0.14 1.43", "N 1.41 -0.14 -1.43", "N 0.48 2.26 0.00", "Si -0.56 -2.65 0.00"]}, {"method": "HSE06", "charge": -4, "stable_for_fermi_levels_eV": [5.31, 5.78], "net_spin_μB": 0, "structure": "One Si lies between the sites, with 1 O at 1.65 Å, 2 N at 1.83 Å and 1 Si at 2.28 Å. One O lies 0.36 Å from a 3-fold site of N, with 2 Si at 1.58 to 1.65 Å. A 4-fold site of Si is empty, 1.19 Å from the Si and 1.64 Å from the O. A 3-fold site of N is empty, 1.92 Å from the Si and 3.11 Å from the O. The two empty sites are 3.11 Å apart. Those two atoms are 1.65 Å apart. Of the host's other atoms, these have drawn together: Si–Si from 3.05 to 2.32 Å and Si–Si from 3.05 to 2.32 Å.", "energy_eV": {"HSE06": 225.174}, "of_which_Kumagai_Oba_correction_eV": 3.442, "nearest_atoms": ["Si 0.31 -0.03 0.00", "O -1.10 0.83 0.00", "Si -0.83 -2.01 0.00", "Si 1.05 -2.35 -1.30", "Si 1.05 -2.35 1.31", "Si -2.48 1.59 0.00", "N 1.29 0.56 1.43", "N 1.29 0.56 -1.43", "N 0.36 3.01 0.00"]}, {"method": "HSE06", "charge": -5, "stable_for_fermi_levels_eV": null, "net_spin_μB": 1, "structure": "One Si lies between the sites, with 1 O at 1.72 Å, 2 N at 1.85 Å and 1 Si at 2.33 Å. One O lies on a 3-fold site of N, with 2 Si at 1.57 to 1.72 Å. A 4-fold site of Si is empty, 1.24 Å from the Si and 1.61 Å from the O. A 3-fold site of N is empty, 1.87 Å from the Si and 3.03 Å from the O. The two empty sites are 3.11 Å apart. Those two atoms are 1.72 Å apart. Of the host's other atoms, these have drawn together: Si–Si from 3.05 to 2.33 Å and Si–Si from 3.05 to 2.33 Å. Its largest moments, in μB, are 0.19 on Si and 0.13 on Si.", "energy_eV": {"HSE06": 232.09}, "of_which_Kumagai_Oba_correction_eV": 5.348}], "search": {"charges_tried": [-6, -5, -4, -3, -2, -1, 0, 1, 2, 3, 4, 5, 6], "r2SCAN_relaxations_in_the_small_cell": 753, "r2SCAN_relaxations_in_the_main_cell": 78, "HSE06_relaxations": 35}, "host_crystal": {"lattice": "relaxed in r²SCAN", "primitive_cell_Å": ["0.0000 0.0000 -2.9056", "3.8027 -6.5865 0.0000", "-7.6055 0.0000 0.0000"], "atoms_Å": ["Si -4.0126 -3.9121 -2.1792", "Si 0.2099 -2.6744 -0.7264", "Si 1.3817 -5.4311 -0.7264", "Si -5.1844 -1.1554 -2.1792", "Si -2.2112 -1.5190 -2.1792", "Si -1.5916 -5.0676 -0.7264", "N -3.8027 -2.1955 -2.1792", "N 0.0000 -4.3910 -0.7264", "N -2.4278 -4.6168 -2.1792", "N -1.3750 -1.9697 -0.7264", "N -4.8211 -4.4109 -0.7264", "N 1.0184 -2.1756 -2.1792", "N 1.4094 -6.3806 -2.1792", "N -5.2121 -0.2059 -0.7264"], "static_permittivity_in_r2SCAN_xx_yy_zz": [7.7, 7.7, 7.7], "supercells": {"small": {"atoms": 84, "nearest_image_Å": 9.6}, "main": {"atoms": 168, "nearest_image_Å": 13.2, "matrix": [[0, 2, 1], [0, 1, -1], [-4, -1, 0]], "k_point": [0.105, -0.188, -0.292]}, "large": {"atoms": 336, "nearest_image_Å": 16.3}}}, "notes_on_the_results": {"notes_with_values_in_HSE06_unless_they_name_another_method": ["O_N–v_N(+4) has a charge correction of 3.1 eV, so its energy is less sure.", "O_N–v_N(-2) has no site that counts as empty, since an atom has moved to within 1 Å of the vacancy's.", "O_N–v_N(-3) has more of the host's atoms off their sites than at +4, so its further carriers may be held by the rearranged host as much as by the defect.", "O_N–v_N(-4) has more of the host's atoms off their sites than at +4, so its further carriers may be held by the rearranged host as much as by the defect.", "O_N–v_N(-4) has a charge correction of 3.4 eV, so its energy is less sure.", "O_N(0) has more of the host's atoms off their sites than at +1, so its further carriers may be held by the rearranged host as much as by the defect.", "O_N(-1) has more of the host's atoms off their sites than at +1, so its further carriers may be held by the rearranged host as much as by the defect.", "O_N(-3) has more of the host's atoms off their sites than at +1, so its further carriers may be held by the rearranged host as much as by the defect.", "O_N(-3) has more electrons than such parts usually hold, near the conduction band, so some may be the host's own."]}, "run_times": ["search of many r²SCAN relaxations, four at a time, in the small cell, 18 runs (83 to 84 atoms): 449 to 1,757 s each on 16 vCPUs (AMD EPYC).", "r²SCAN relaxation, in the main cell, 79 runs: 39 to 185 s each on 8 vCPUs (AMD EPYC, Intel Xeon).", "HSE06 band edges, in the primitive cell (14 atoms): 13 s on 32 vCPUs (AMD EPYC).", "r²SCAN band edges, in the primitive cell, 2 runs (14 atoms): 4 to 16 s each on 32 vCPUs (AMD EPYC).", "HSE06 relaxation, in the main cell, 36 runs: 5 to 11 s each on one H100.", "r²SCAN relaxation, in the large cell: 35 s on 32 vCPUs (AMD EPYC).", "r²SCAN relaxation, in the large cell, 7 runs: 5 to 8 s each on one H100.", "PBE0 relaxation, in the main cell, 8 runs: 5 to 7 s each on one H100.", "PBE0 band edges, in the primitive cell (14 atoms): 11 s on 32 vCPUs (AMD EPYC)."]}